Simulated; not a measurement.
{"material": "amorphous Ge₃₅Sb₃₄Se₃₁", "family": "selector and phase-change alloys", "design": {"base": "Ge", "second": "Sb", "second_percent": 34, "third": "Se", "third_percent": 31, "fourth": null, "fourth_percent": 0}, "nominal_atomic_percent": {"Ge": 35.0, "Sb": 34.0, "Se": 31.0}, "method": "One cell of this glass, which learned potentials quenched from the melt and DFT then relaxed. One cell's values scatter about the glass's. The melts were cooled under a load, which was chosen to bring six trial glasses near their measured densities. So fast a quench leaves more disorder than a real glass has, and the composition may really crystallise or unmix. VASP then calculated the cells in r²SCAN+rVV10 at one k-point, without spin. A cell counts as relaxed if no force is over 0.15 eV/Å. A learned potential proposes how the ions follow a strain or a field, and directions in which it slides are pinned. That can leave one cell's modulus a fifth too high. The moduli are Voigt's averages, an upper bound. Neighbours are counted within 0.4 Å of the sum of their covalent radii but not across four-membered rings, and their means are over the atoms. The mean bond length averages each kind of bond's median. The formation energy is from the elements' crystals and molecules, whose runs had their own cutoff and k-meshes, with no correction. The electrons' responses are plain r²SCAN's. The spectrum is of independent electrons on a finer mesh, with the empty bands raised by HSE06's shift. Tauc's line is fitted where α is 100,000 to 400,000 per cm. The index is at 1550 nm, from that spectrum alone. The index leaves out the defects' absorption, below the Tauc gap or under 0.25 eV in r²SCAN. A nearly gapless cell's index can be a fifth from the others'.", "check_against_measurements": {"summary": "Against measurements on chalcogenide films and glasses, this method's mean error, and its root-mean-square error in a change, were: density 3% low and 4% (32 cases, and 1 with no value); Young's modulus 14% low and 20% (32 cases); index 7% high and 11% (18 cases); dielectric constant κ 4% high and 24% (8 cases, and 2 with no value); Tauc gap 22% low and 29% (27 cases). Over amorphous materials of all sorts, they were 1% high and 2% for 50 bond lengths, and 1% high and 13% for 53 coordination numbers. Between like materials the Tauc gap did no better than predicting no change. There were too few cases to judge dielectric constant κ. No formation energy or thermal conductivity was compared.", "properties": {"density": {"bar": "met", "least_change_taken_as_resolved": "10%"}, "Young's modulus": {"bar": "missed, with an error in a change of 20%, against a bar of 13% and 44% for predicting no change", "least_change_taken_as_resolved": "22%"}, "refractive index": {"bar": "missed, with an error in a change of 11%, against a bar of 3.5% and 22% for predicting no change", "least_change_taken_as_resolved": "13%"}, "mean bond length": {"bar": "missed, with an error in a change of 2.7% among films, against a bar of 2% and 22% for predicting no change", "least_change_taken_as_resolved": "4%"}, "mean coordination number": {"bar": "missed, with an error in a change of 13% (15% among films), against a bar of 10% and 69% for predicting no change", "least_change_taken_as_resolved": "17%"}}, "failed": {"Tauc gap, between like materials": "an error in a change of 29%, against a bar of 9% and 24% for predicting no change"}}, "atoms_in_the_cell": {"Ge": 35, "Sb": 34, "Se": 31}, "density_g_per_cm3": 5.283, "youngs_modulus_gpa": 34.55, "mean_coordination": 3.16, "mean_bond_length_angstrom": 2.623, "formation_energy_ev_per_atom": -0.006, "refractive_index": 4.741, "bulk_modulus_gpa": 23.863, "shear_modulus_gpa": 13.724, "hse06_gap_between_levels_at_gamma_ev": 0.501, "failures": ["It gave no response to a field. Its Born charges missed their sum rule by over 0.1 e an atom, as a stalled run's can, and it is left out."], "structure_from_the_learned_potential": {"cubic_cell_side_angstrom": 14.097, "positions_angstrom": {"Ge": [[13.355, 7.835, 12.855], [8.273, 14.074, 0.503], [4.724, 0.473, 9.336], [6.958, 11.292, 11.374], [12.366, 9.896, 6.226], [2.783, 1.746, 2.769], [11.455, 13.205, 4.46], [0.918, 0.015, 6.433], [7.128, 7.301, 2.311], [2.457, 1.149, 12.271], [10.538, 9.677, 4.453], [0.781, 8.193, 10.979], [11.023, 4.938, 12.833], [6.331, 1.581, 2.95], [13.797, 5.288, 1.695], [1.473, 3.74, 10.169], [13.661, 1.786, 2.932], [0.483, 8.614, 0.831], [9.978, 3.692, 2.003], [2.936, 5.066, 11.599], [13.531, 3.401, 7.167], [11.111, 8.393, 12.046], [2.608, 10.735, 7.099], [12.129, 4.65, 5.497], [3.667, 3.247, 13.096], [7.614, 4.688, 5.173], [7.679, 3.663, 2.907], [9.94, 1.814, 0.399], [10.443, 11.545, 2.806], [11.64, 2.996, 3.717], [12.485, 7.167, 2.92], [14.034, 2.199, 0.468], [10.618, 11.17, 0.277], [0.184, 12.036, 0.962], [8.135, 12.36, 2.353]], "Sb": [[6.219, 6.97, 4.951], [6.809, 7.553, 7.712], [6.723, 13.45, 4.33], [0.532, 7.626, 8.349], [12.011, 13.767, 12.261], [3.332, 6.668, 5.574], [3.511, 7.207, 8.397], [6.808, 10.769, 0.575], [7.349, 4.96, 8.876], [9.255, 1.298, 7.313], [4.986, 8.827, 1.643], [4.373, 10.343, 11.402], [9.97, 3.751, 8.648], [6.024, 8.15, 12.335], [8.638, 9.751, 7.835], [6.328, 3.727, 13.053], [8.417, 0.517, 10.237], [4.693, 9.844, 8.502], [1.902, 2.567, 6.468], [4.066, 12.723, 3.392], [9.837, 5.665, 6.457], [9.839, 1.214, 4.4], [5.459, 5.66, 10.935], [11.104, 8.288, 8.087], [14.087, 13.45, 3.978], [0.375, 10.532, 8.441], [4.518, 12.472, 0.57], [13.309, 13.301, 8.381], [5.753, 3.768, 6.822], [11.077, 12.195, 6.921], [9.201, 12.7, 12.52], [4.941, 10.11, 4.184], [2.302, 9.3, 4.821], [5.822, 0.928, 0.395]], "Se": [[3.265, 2.757, 8.992], [6.361, 2.066, 10.695], [6.987, 12.654, 9.282], [1.659, 6.779, 1.718], [7.946, 9.097, 10.841], [9.87, 8.926, 14.021], [3.427, 13.454, 11.137], [13.434, 5.422, 13.121], [12.158, 1.728, 8.162], [4.577, 2.74, 4.06], [11.885, 0.398, 0.691], [1.252, 10.536, 10.927], [2.504, 3.569, 1.016], [10.371, 2.689, 12.255], [1.943, 10.419, 0.36], [6.147, 5.086, 1.648], [11.426, 9.922, 10.237], [6.629, 1.362, 6.954], [0.419, 1.943, 11.271], [13.531, 6.524, 5.05], [3.073, 13.074, 6.75], [13.229, 9.471, 2.587], [10.194, 7.476, 3.538], [9.949, 5.673, 0.685], [1.403, 0.131, 0.151], [13.794, 4.87, 9.079], [2.586, 7.288, 12.35], [12.724, 11.319, 13.088], [10.264, 6.346, 11.085], [8.353, 10.193, 5.279], [1.133, 3.291, 3.952]]}}, "structure_relaxed_by_dft": {"cubic_cell_side_angstrom": 14.211, "positions_angstrom": {"Ge": [[13.485, 7.917, 12.938], [8.382, 14.162, 0.493], [4.642, 0.329, 9.498], [6.848, 11.381, 11.528], [12.393, 9.894, 6.304], [2.954, 1.956, 2.639], [11.649, 13.256, 4.51], [1.03, 14.191, 6.48], [7.207, 7.431, 2.527], [2.454, 1.175, 12.377], [10.599, 9.721, 4.508], [0.775, 8.266, 11.031], [11.154, 4.978, 12.991], [6.458, 1.716, 3.068], [13.905, 5.408, 1.709], [1.454, 3.706, 10.243], [13.796, 1.82, 3.001], [0.472, 8.766, 0.793], [10.058, 3.7, 2.088], [3.058, 5.136, 11.458], [13.733, 3.411, 7.148], [11.216, 8.456, 12.146], [2.622, 10.776, 7.107], [12.285, 4.634, 5.515], [3.68, 3.323, 13.08], [7.686, 4.904, 5.278], [7.752, 3.836, 3.021], [10.021, 1.833, 0.464], [10.623, 11.613, 2.842], [11.727, 2.961, 3.77], [12.597, 7.264, 2.935], [14.032, 2.151, 0.51], [10.701, 11.307, 0.288], [0.202, 12.247, 0.937], [8.286, 12.486, 2.399]], "Sb": [[6.28, 7.251, 5.252], [6.821, 7.771, 8.093], [6.845, 13.626, 4.364], [0.283, 7.691, 8.416], [12.02, 13.943, 12.375], [3.358, 6.736, 5.446], [3.101, 6.967, 8.307], [6.884, 10.935, 0.614], [7.69, 5.077, 8.966], [9.076, 1.118, 7.313], [5.092, 8.934, 1.669], [4.351, 10.084, 11.472], [10.106, 3.498, 8.556], [6.231, 8.092, 12.501], [8.582, 9.986, 7.82], [6.378, 3.531, 12.963], [8.436, 0.516, 10.405], [4.426, 9.494, 8.637], [2.004, 2.557, 6.442], [4.146, 12.941, 3.489], [9.994, 5.637, 6.551], [9.951, 1.087, 4.354], [5.723, 5.644, 11.028], [10.987, 8.411, 8.213], [0.057, 13.579, 4.005], [0.368, 10.626, 8.433], [4.592, 12.645, 0.662], [13.488, 13.466, 8.44], [5.888, 3.984, 6.973], [11.279, 12.275, 6.993], [9.261, 12.77, 12.572], [4.974, 10.273, 4.197], [2.33, 9.425, 4.79], [5.935, 0.976, 0.509]], "Se": [[3.144, 2.575, 9.01], [6.348, 2.102, 10.682], [6.915, 12.801, 9.424], [1.631, 6.91, 1.687], [7.948, 9.202, 10.891], [10.018, 9.01, 14.124], [3.431, 13.477, 11.398], [13.57, 5.477, 13.223], [12.265, 1.599, 7.604], [4.647, 2.806, 4.195], [11.995, 0.407, 0.733], [1.223, 10.62, 10.909], [2.664, 3.817, 0.913], [10.436, 2.722, 12.414], [1.958, 10.583, 0.374], [6.296, 5.269, 1.733], [11.446, 10.02, 10.345], [6.499, 1.472, 7.13], [0.373, 1.958, 11.445], [13.688, 6.49, 5.017], [3.196, 13.108, 6.912], [13.299, 9.567, 2.562], [10.311, 7.484, 3.609], [10.119, 5.684, 0.761], [1.488, 0.243, 0.226], [13.805, 4.754, 9.181], [2.601, 7.29, 12.364], [12.834, 11.532, 13.197], [10.351, 6.387, 11.245], [8.378, 10.252, 5.243], [1.213, 3.334, 3.907]]}}, "run_times": ["melt and quench on a learned NEP in LAMMPS, and an anneal on PET-MAD-S 1.6, 6 runs (100 atoms): 986 to 1,136 s each on 4 vCPUs (AMD EPYC).", "r²SCAN+rVV10 relaxation in VASP, 6 runs (100 atoms): 330 to 997 s each on 16 vCPUs (AMD EPYC, Intel Xeon).", "r²SCAN response to a field in VASP, 4 runs (100 atoms): 2,647 to 3,670 s each on 16 vCPUs (AMD EPYC).", "r²SCAN+rVV10 elastic constants in VASP, 6 runs (100 atoms): 804 to 1,261 s each on 16 vCPUs (AMD EPYC, Intel Xeon).", "HSE06 levels in VASP, 4 runs (100 atoms): 147 to 191 s each on 16 vCPUs (AMD EPYC, Intel Xeon).", "r²SCAN optical spectrum in VASP, 4 runs (100 atoms): 525 to 797 s each on 16 vCPUs (AMD EPYC, Intel Xeon).", "r²SCAN+rVV10 force constants in VASP, 2 runs (100 atoms): 482 to 731 s each on 16 vCPUs (AMD EPYC)."]}